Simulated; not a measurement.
{"formula": "MoFe6Al5", "space_group": "Immm", "property": "relaxed structure and formation energy", "method": {"name": "r²SCAN", "program": "dft", "known_error": "On magnetic metals in our tests, it missed measured formation enthalpies by 0.08 eV per atom and volumes by 2% on average. Its competing phases and elements may have used one too. Put on one zero, their energies agreed within 0.13 meV per atom in nine of ten, but about one magnetic run in fifty ended in another state."}, "notes": ["A learned potential took the relaxation's first steps, and DFT finished it. No distortion of lower symmetry was looked for, except any that an order of spins or orbitals brings, so the crystal may be unstable against one.", "The hull is built from a list of measured and predicted phases of these elements, in the same method. Most of those were relaxed by a learned potential and then loosely by DFT, which in a few left the potential's cell as it was.", "In our tests the cohesive energies of 22 transition metals missed by 0.4 eV per atom on average, and a compound carries its elements' errors in proportion.", "The states at the Fermi level are averaged over about 0.1 eV.", "A label such as Fe1 counts that element's sites, in the structure's order.", "The formation energy is relative to bcc Mo, ferromagnetic bcc Fe and fcc Al.", "r²SCAN puts the magnetic metals Cr, Fe and Co too low in energy beside many of their compounds, so one that has been made can seem unstable, most of all where that element is among its competing phases. In our tests, the formation energies of CoSb, Co₂P, Zr₂Co, HfCo₂, FeGe, FeSi and Cr₃Si lay about 0.1 to 0.2 eV per atom above measured ones, but those of Pt's alloys with Cr or Fe (CrPt₃, FePt, FePt₃ and Fe₃Pt) lay about as far below.", "r²SCAN can give a metal moments that are too large, or that the real one lacks, and can choose the wrong order."], "caution": "Some of these results are doubtful; see the notes after them.", "values": {"formation_energy_eV_per_atom": -0.143, "energy_above_hull_meV_per_atom": 116, "cohesive_energy_eV_per_atom": 4.44, "band_gap_eV": 0.0, "states_at_fermi_level_per_eV_per_atom": 0.56, "unenhanced_sommerfeld_coefficient_mJ_per_K2_per_mol_of_atoms": 1.33, "density_g_per_cm3": 6.18, "volume_Å3_per_atom": 12.68, "magnetic_order": "antiferromagnetic", "kind_of_order_is_decided_in_this_method": true, "net_moment_μB_per_formula_unit": 0.0, "dimensions_of_bonding": 3, "is_polar": false, "nearest_neighbours_Å": {"Fe–Al": 2.51, "Mo–Fe": 2.56}, "neighbours": {"Mo": "8 Fe (4 at 2.56 and 4 at 2.58 Å) and 6 Al (2 at 2.79 and 4 at 2.99 Å)", "Fe1": "6 Al (2 at 2.52, 2 at 2.56 and 2 at 2.57 Å), 2 Mo at 2.58 Å and 6 Fe (1 at 2.67, 1 at 2.91 and 4 at 3.00 Å)", "Fe2": "7 Al at 2.51 to 2.58 Å, 1 Mo at 2.56 Å and 6 Fe at 2.69 to 3.04 Å", "Al1": "8 Fe (4 at 2.51 and 4 at 2.52 Å) and 2 Mo at 2.79 Å", "Al2": "8 Fe (2 at 2.52, 4 at 2.53 and 2 at 2.57 Å) and 6 Al (2 at 2.79, 2 at 2.98 and 2 at 3.07 Å)", "Al3": "8 Fe (4 at 2.56 and 4 at 2.58 Å), 4 Al (2 at 2.79 and 2 at 2.98 Å) and 2 Mo at 2.99 Å"}, "lowest_mixture_of_other_formulas": [{"formula": "Fe2Al", "space_group": "P-3m1", "share_of_atoms": 0.75, "formation_energy_eV_per_atom": -0.227, "structure_is_from": "Alexandria"}, {"formula": "Mo3Al8", "space_group": "C2/m", "share_of_atoms": 0.218, "formation_energy_eV_per_atom": -0.372, "structure_is_from": "the Materials Project"}, {"formula": "Mo3Al", "space_group": "Pm-3n", "share_of_atoms": 0.032, "formation_energy_eV_per_atom": -0.257, "structure_is_from": "the Materials Project"}], "energy_above_that_mixture_meV_per_atom": 116}, "structure": {"cell": {"a": 4.27, "b": 5.579, "c": 12.772}, "sites": [["Mo", "2a", 0, 0, 0], ["Fe", "4h", 0, 0.2392, 0.5], ["Fe", "8l", 0, 0.2586, 0.1655], ["Al", "2d", 0.5, 0, 0.5], ["Al", "4i", 0, 0, 0.3277], ["Al", "4j", 0.5, 0, 0.1644]], "relaxed_in": "r²SCAN", "before_relaxation": {"source": "a calculated one from the Alexandria database", "space_group": "Immm", "cell": {"a": 4.087, "b": 5.765, "c": 12.225}, "sites": [["Mo", "2a", 0, 0, 0], ["Fe", "4h", 0, 0.2482, 0.5], ["Fe", "8l", 0, 0.2505, 0.1667], ["Al", "2d", 0.5, 0, 0.5], ["Al", "4i", 0, 0, 0.3328], ["Al", "4j", 0.5, 0, 0.1666]]}}, "notes_on_the_results": {"notes": ["Another structure of this formula, one from Alexandria in space group C2/m, lies 8 meV per atom below the crystal. That structure has a formation energy of −0.151 eV per atom and 12.8 Å³ per atom, and is listed with 12 atoms in its primitive cell. On its own mesh of k-points, that structure's gap is zero in r²SCAN.", "In its magnetic order, a distortion strains the crystal by up to 2.1% and shifts atoms by up to 0.02 Å, which is averaged out in the structure that is given."]}, "run_times": {"relaxation_and_ground_state": ["The learned potential PET-OMat, first guess at the structure, which DFT may not use (12 atoms): 9 s on 4 vCPUs (AMD EPYC).", "r²SCAN single point (12 atoms, 64 k-points, spin-polarised): 2.4 min on 4 vCPUs (AMD EPYC).", "r²SCAN single point, 14 runs (spin-polarised, light settings): from 27 s (12 atoms, 320 k-points) to 5.1 min (24 atoms, 160 k-points) on 16 vCPUs (AMD EPYC), summing to 38 min.", "r²SCAN relaxation, 13 runs (spin-polarised): from 19 s (12 atoms, 240 k-points, 8 steps) to 2.0 min (24 atoms, 140 k-points, 13 steps) on 16 vCPUs (AMD EPYC), summing to 10 min.", "r²SCAN single point, 6 runs (12 atoms): from 10 s (320 k-points, light settings) to 43 s (243 k-points, spin-polarised, light settings) on 4 vCPUs (AMD EPYC), summing to 2.6 min.", "r²SCAN single point, 35 runs (spin-polarised): from 8 s (12 atoms, 320 k-points, light settings) to 66 s (24 atoms, 240 k-points, light settings) on 16 vCPUs, summing to 16 min.", "r²SCAN single point with band energies (24 atoms, 288 k-points, bands at 234 k-points, spin-polarised): 93 s on 16 vCPUs (AMD EPYC).", "Together these used 18 vCPU-hours."]}}